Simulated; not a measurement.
{"formula": "Sc3Ni2Cu", "space_group": "P4/mmm", "property": "plasma frequency and Fermi velocity", "method": {"name": "r²SCAN", "program": "The DFT code and BoltzTraP2 26.3.1", "known_error": "In our tests on 28 metals, its plasma frequencies missed the measured ones by 13% in the median and were mostly too high, most of all in the magnets Fe and FeSn, at 1.7 and 2.6 times the measured."}, "notes": ["BoltzTraP2 interpolated the bands from 1280 irreducible k-points. The sums over the Fermi surface are at 300 K, without spin–orbit coupling. The plasma frequency is Drude's, unscreened. All electrons are taken to have one mean free path λ, which isn't calculated. Correlations that make electrons heavier are left out."], "structure": {"cell": {"a": 3.168, "c": 9.579}, "sites": [["Sc", "1a", 0, 0, 0], ["Sc", "2g", 0, 0, 0.3254], ["Ni", "2h", 0.5, 0.5, 0.1625], ["Cu", "1d", 0.5, 0.5, 0.5]], "relaxed_in": "r²SCAN", "starting_structure": "a calculated one from the Alexandria database"}, "values": {"plasma_frequency_eV": 5.68, "rms_fermi_velocity_1e5_m_per_s": 5.49, "resistivity_times_mean_free_path_1e-16_ohm_m2": 8.56, "lowest_plasma_frequency_eV": 4.83, "highest_plasma_frequency_eV": 6.06, "resistivity_times_mean_free_path_along_best_axis_1e-16_ohm_m2": 7.65, "resistivity_times_mean_free_path_along_worst_axis_1e-16_ohm_m2": 11.2}, "ground_state": {"method": "r²SCAN", "program": "dft", "energy_above_hull_meV_per_atom": 0, "magnetic_order": "none"}, "notes_on_the_results": {"notes": ["The plasma frequency is 6.06 eV in the ab plane and 4.83 along c, with a root mean square of 5.68. On their own k-mesh, these sums have 0.66 states per eV and atom at the Fermi level.", "The resistivity times λ is 7.65 × 10⁻¹⁶ Ω m² in the ab plane and 11.2 along c, with a harmonic mean of 8.56."]}, "run_times": {"this_property": ["r²SCAN single point with band energies, 5 runs (6 atoms, 432 k-points): from 12 s (bands at 84 k-points) to 23 s (bands at 320 k-points) on 4 vCPUs (AMD EPYC), summing to 95 s.", "r²SCAN single point with band energies, 2 runs (6 atoms, 432 k-points): 7 s (bands at 510 k-points) and 22 s (bands at 1,280 k-points) on 16 vCPUs (AMD EPYC).", "BoltzTraP2, band interpolation and Boltzmann transport, 4 runs (6 atoms, 6 bands): from 7 s (84 irreducible k-points) to 16 s (1,280 irreducible k-points) on 4 vCPUs (AMD EPYC), summing to 39 s.", "Together these used 17 vCPU-minutes."]}}